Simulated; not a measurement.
{"formula": "Ga3ZrI7", "space_group": "Cm", "property": "orbital make-up of the electronic states", "method": {"name": "r²SCAN+rVV10, with Löwdin's projections of the states", "program": "our DFT code", "known_error": "In our tests on 61 crystals, our DFT code and VASP agreed within 0.05 eV on a centre and 1 point on a share nine times in ten, but another choice of orbitals often changes a share by 10 to 60% of itself, and typically moves a centre by 0.1 eV, or by 0.3 for an early metal's d and 0.7 for a metal's p."}, "notes": ["Our DFT code projects the states on free atoms' orbitals, made orthogonal by Löwdin's method, and our own script averages over energy, so counts and shares are approximate.", "A shell's centre is the mean energy of the middle 80% of its filled states, over all its element's atoms, and its marks are the means around their 10% and 90% points. Its count includes its share of the bonds, so a formally empty shell has one too.", "Energies are from the valence-band top, and states are counted down to −17 eV. A shell may have gaps between its marks, so its centre is a mean and needn't be a level. Weight in a distant band can pull a mark far out, and the centre too.", "The shares of the highest filled and the lowest empty state are means over any states that are degenerate with them. Those within 0.3 eV can differ, since a flatter band nearby can outweigh that state.", "The rest of the states lies in shells that aren't named, such as most elements' outer s, or in no orbital, as between the atoms. Most metals' empty p shells aren't projected on, so their neighbours' counts and shares take in part of that weight.", "These states are calculated without spin–orbit coupling, which would split I 5p."], "caution": "The crystal's structure or ground state is in some doubt; see the notes after the results.", "values": {"filled_shells": {"Ga 4s": {"electrons_per_atom": 1.9, "centre_eV": -4.1, "lower_mark_eV": -5.8, "upper_mark_eV": -0.8}, "Ga 4p": {"electrons_per_atom": 1.1, "centre_eV": null, "lower_mark_eV": null, "upper_mark_eV": -1.5}, "Zr 4d": {"electrons_per_atom": 2.7, "centre_eV": null, "lower_mark_eV": null, "upper_mark_eV": -1.3}, "I 5p": {"electrons_per_atom": 5.2, "centre_eV": -2.63, "lower_mark_eV": -4.5, "upper_mark_eV": -1.2}}, "shares_within_0.3_eV_of_the_valence_band_top_percent": {"I 5p": 60, "Ga 4s": 33, "Zr 4d": 4, "Ga 4p": 3, "the rest": 1}, "shares_within_0.3_eV_of_the_conduction_band_bottom_percent": {"Zr 4d": 75, "I 5p": 14, "Ga 4p": 8, "Ga 4s": 1, "the rest": 3}, "shares_of_the_highest_filled_state_percent": {"I 5p": 63, "Ga 4s": 33, "Ga 4p": 1, "Zr 4d": 1, "the rest": 1}, "shares_of_the_lowest_empty_state_percent": {"Zr 4d": 74, "Ga 4p": 14, "I 5p": 9, "the rest": 3}}, "structure": {"cell": {"a": 10.468, "b": 11.113, "c": 7.429, "beta": 105}, "sites": [["Ga", "2a", 0, 0, 0], ["Ga", "4b", 0.0443, 0.2735, 0.5552], ["Zr", "2a", 0.5587, 0, 0.0718], ["I", "2a", 0.055, 0, 0.6414], ["I", "2a", 0.3944, 0, 0.3219], ["I", "2a", 0.7033, 0, 0.7865], ["I", "4b", 0.229, 0.3198, 0.2741], ["I", "4b", 0.3966, 0.1893, 0.8628]], "relaxed_in": "r²SCAN+rVV10", "starting_structure": "a calculated one from the Alexandria database"}, "ground_state": {"method": "r²SCAN+rVV10", "program": "our DFT code", "energy_above_hull_meV_per_atom": 82, "magnetic_order": "none"}, "notes_on_the_results": {"notes": ["Part of Ga 4p lies far down, among the s bands, which pull its lower mark down to −12.9 eV, and can pull its centre too, which comes out at −4.30 eV, so neither is given as a value.", "Part of Zr 4d lies far down, among the s bands, which pull its lower mark down to −8.3 eV, and can pull its centre too, which comes out at −3.25 eV, so neither is given as a value.", "The remaining notes are on the crystal's structure and ground state.", "The crystal's relaxation moved far from the starting structure.", "At its size, the gap in r²SCAN+rVV10 is typically 20 to 40% too narrow, by our tests, and can be under half the real one."]}, "run_times": {"this_property": ["Our DFT code, r²SCAN+rVV10 single point with density of states (11 atoms, 4×4×4 k-mesh, 8×8×8 k-mesh for the density of states): 2.0 min on 16 vCPUs (Intel Xeon)."]}}